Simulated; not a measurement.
{"material": "amorphous Si₃₂Ge₂₉Se₃₉", "nominal_atomic_percent": {"Ge": 29.0, "Se": 39.0, "Si": 32.0}, "how_its_cells_were_made": "A learned potential (a NEP) cooled 6 melts of about 100 atoms (starting temperature 1200 K) at 0.7 K/ps, under 0.3 GPa, and another, PET-MAD, annealed them. VASP, in r²SCAN+rVV10 without spin, then relaxed each glass's atoms and volume at 0 K. The melts were cooled under a load, which was chosen to bring six trial glasses near their measured densities. So fast a quench leaves more disorder than a real glass has, and the composition may really crystallise or unmix.", "cell": "Number 4 of 6. One cell's values scatter about the glass's.", "atoms_in_the_cell": {"Ge": 29, "Se": 39, "Si": 32}, "structure": {"method": "A learned potential's quench, last relaxed in r²SCAN+rVV10 by our DFT code.", "cubic_cell_side_angstrom": 13.538, "positions_angstrom": {"Ge": [[8.75, 2.29, 9.96], [10.21, 9.47, 1.23], [13.27, 10.97, 2.3], [2.08, 8.2, 1.49], [3.69, 11.68, 11.22], [0.53, 12.02, 9.93], [13.15, 0.6, 4.43], [10.17, 2.33, 7.72], [10.08, 2.5, 12.06], [9.46, 4.35, 6.41], [5.11, 0.46, 1.44], [4.04, 13.53, 12.72], [3.69, 3.64, 5.27], [10.91, 11.04, 3.01], [7.43, 5.31, 5.32], [1.66, 10.81, 6.09], [10.86, 6.29, 7.2], [5.72, 9.46, 1.51], [12.24, 3.47, 8.64], [1.5, 10.92, 11.96], [11.45, 9.25, 10.8], [4.08, 12.71, 8.97], [11.58, 12.44, 13.11], [1.85, 12.47, 7.89], [11.38, 4.23, 10.79], [0.22, 9.0, 7.02], [1.02, 12.1, 4.04], [5.08, 9.96, 4.04], [11.57, 0.6, 11.35]], "Se": [[10.59, 12.98, 9.42], [7.62, 4.34, 1.29], [8.7, 11.36, 4.78], [6.06, 7.21, 9.34], [8.44, 7.97, 2.06], [8.3, 11.44, 11.78], [3.93, 1.73, 6.83], [3.33, 10.21, 2.1], [3.44, 7.41, 6.37], [4.73, 6.74, 12.88], [2.57, 8.0, 9.58], [7.29, 7.66, 5.89], [0.36, 5.77, 4.22], [5.5, 2.77, 3.72], [4.99, 6.58, 3.07], [9.28, 1.04, 2.69], [4.97, 12.34, 4.84], [8.03, 4.54, 9.3], [7.65, 0.87, 6.16], [6.48, 11.87, 1.71], [5.09, 3.56, 11.87], [2.23, 4.17, 9.31], [9.95, 7.69, 9.11], [5.64, 4.6, 6.82], [7.09, 10.82, 7.76], [7.27, 1.2, 13.44], [6.72, 0.95, 9.64], [12.75, 1.49, 2.19], [10.68, 3.76, 4.4], [2.57, 0.1, 2.86], [5.24, 9.9, 11.65], [2.81, 4.11, 1.4], [13.03, 5.63, 7.79], [0.64, 2.42, 5.53], [11.17, 0.45, 5.99], [10.91, 7.57, 4.99], [12.82, 4.48, 0.57], [8.62, 6.89, 12.22], [11.66, 10.41, 7.09]], "Si": [[1.43, 8.64, 12.72], [2.92, 3.46, 12.72], [1.04, 0.48, 1.16], [6.93, 12.21, 5.96], [9.0, 6.12, 0.84], [5.68, 1.35, 11.65], [10.23, 10.45, 12.55], [5.52, 6.89, 7.14], [3.59, 6.26, 1.28], [1.73, 4.98, 11.41], [0.28, 12.0, 0.25], [8.08, 12.54, 0.21], [0.8, 2.36, 9.12], [13.29, 7.98, 4.79], [3.81, 9.7, 6.06], [9.61, 5.76, 10.44], [4.65, 8.99, 9.65], [4.81, 10.63, 8.0], [11.96, 11.13, 9.23], [1.73, 1.27, 7.23], [0.03, 8.66, 2.56], [11.66, 5.66, 3.75], [12.03, 7.98, 0.94], [6.41, 4.74, 3.17], [13.02, 5.44, 12.0], [9.24, 0.04, 4.74], [10.08, 12.72, 1.47], [0.42, 0.79, 10.87], [11.26, 5.89, 1.45], [1.99, 1.28, 12.67], [2.75, 7.08, 11.67], [12.83, 7.81, 12.28]]}}, "density": {"method": "The volume that VASP's r²SCAN+rVV10 gave after the learned potential's quench.", "known_error": "It was about 4% under the measured density in 32 chalcogenide glasses and films.", "g_per_cm3": 4.07}, "thermal_conductivity": {"method": "Calculated by the harmonic theory of Allen and Feldman, in r²SCAN+rVV10 without spin, by our plane-wave PAW DFT code. That relaxed the cell's atoms again at its volume, to 0.003 eV/Å, and found its force constants by perturbation theory, at 300 eV and Γ. They were interpolated to 4×4×4 wavevectors. The long-ranged forces of the Born charges are left out in this cell, where the filled and empty levels at that k-point, which may be a defect's, lie within 0.5 eV, and the levels there are smeared by 0.05 eV. A mode's diffusivity sums its couplings to the others by the heat flux, and we gave that sum's delta function a Gaussian's standard deviation of 0.56 meV, which is four spacings of the lower half of the modes. The modes have Bose–Einstein statistics, and the structure is frozen at every temperature. Anharmonicity, the long free paths of sound waves, any electrons' heat and a film's interfaces are left out.", "known_error": "It usually reads low, and it failed its check on changes. For about 35 chalcogenide glasses and films at room temperature, it gave a median of about 0.75 of the measured value, and 0.6 to 1.15 for eight in ten. Most bulk selenides read about 0.7, as did Ge₂Sb₂Te₅, the best-measured film, while one laboratory's films and two Te-rich glasses mostly read high. It followed the changes among bulk Ge–Ga–Se glasses, but among like tellurides it did worse than assuming none. Other temperatures are unchecked, and many such glasses soften or crystallise below 600 K.", "at_300_k_w_per_m_k": 0.233, "along_x_y_and_z_at_300_k_w_per_m_k": [0.222, 0.227, 0.251], "by_temperature_w_per_m_k": {"100 K": 0.197, "150 K": 0.216, "200 K": 0.225, "250 K": 0.23, "300 K": 0.233, "400 K": 0.236, "500 K": 0.238, "600 K": 0.239}}, "run_times": ["r²SCAN+rVV10 relaxation, perturbation theory and Allen–Feldman sums in our DFT code (100 atoms): 704 s on 16 vCPUs (AMD EPYC)."]}